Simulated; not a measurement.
{"property": "core-level binding energies and their shifts (XPS)", "surface": "bare AlN(10-10)", "species": "AlMe2(OiPr) (isopropoxodimethylaluminium), after a reaction on the surface. It is split into C4H10AlO (bonded to the surface's Al and N) and CH3 (bonded to the surface's Al). Within the adsorbate 1 Al–C bond opened.", "structure_from": "r²SCAN+rVV10 in our DFT code relaxed it, after a search with a learned potential. That search was for the whole adsorbate and met this product on the way, so other products may lie lower, and the barrier to it wasn't calculated. In that functional it lies at -4.53 eV from the clean slab and the free adsorbate.", "series": ["Core levels of the products of the adsorption of compounds of Al on bare AlN(10-10), changing the ligands", "Core levels of the products of the adsorption of AlMe2(OiPr) on the bare nonpolar faces of hexagonal semiconductors, changing the compound"], "slab": "The slab was cut from the bulk crystal, with 4 bilayers and a bare, relaxed back. The lowest 2 are held. Its pattern was then repeated in a wider cell. Here its cell has 89 Al, 88 N, 5 C, 13 H and O in all, on 1.70 nm², which makes 0.59 of the added species per nm².", "definition": "A binding energy is the energy that takes one electron out of that atom's core shell, with the other electrons relaxed and the nuclei held, as in the main line of an X-ray photoelectron spectrum (XPS). It counts from the clean face's vacuum level, with the substrate's own lines held where they are on the clean face, as spectra are aligned in practice. A measured spectrum counts from the sample's Fermi level, and so lies several eV lower, so it's the distances between the lines here, the substrate's included, that compare with one. A shift is this line less the other, so that a positive one is a higher binding energy. Its initial-state part is the change in the depth of the shell's Kohn–Sham level without a hole, and its final-state part is the rest, which is negative where the hole is better screened. Satellites, multiplets and vibrations are left out.", "method": "Plane-wave PAW DFT in VASP 6.6.1, in r²SCAN, HSE06 and PBEsol, all on that one structure, with a cutoff of 450 eV, real-space projectors, Gaussian smearing of 0.05 eV, the Γ point, and the Coulomb kernel cut off across the vacuum. The PAW files are Al_GW, N_GW, C, H and O. Each energy is the difference of two self-consistent total energies, with and without the hole (ΔSCF). The hole is spherical and has no spin, and the rest of the core is frozen. The runs have no spin. The electron leaves the slab. Our own classical correction turns the thin slab, with a hole in every cell, into a thick solid with one hole. It treats the hole as a charge in a layered dielectric (after Komsa and Pasquarello, Phys. Rev. Lett. 110, 095505, 2013), whose permittivity is the slab's own answer to a field in r²SCAN. With a hole the bands' fillings are held, with few or no empty bands, so VASP's warnings of too few bands and of their order are expected. The energy is minimised until a step gains under 3 meV, or for at most 16 steps (twice, if those still gain over 30), in PBEsol from the ground state's orbitals, and then in each other functional from the last one's. That aims at the state which grows out of the ground state, though where the hole pulls an empty level down, electrons can drift into it. Charges are Bader's, from critic2, and count the hole's own. They're only a rough guide to a shift, since a hole makes its atom's basin swell, and the border between two atoms of one element moves easily. So a species' gain of Bader electrons overstates what the hole draws from the slab, most of all where its atom is bonded to the surface. A bond here is a distance within about 0.4 Å of the sum of two covalent radii. For H that is 0.3 Å, so a line's fragment may be named without an H that bridges to the surface.", "scale": "The calculation gives only differences, so each functional is made to match one measured line of each element, which no shift depends on: Al 2p3/2 at 72.7 eV from the Fermi level in aluminium (as given by Preobrajenski et al., 2021), with HSE06 made to match r²SCAN on AlCl3 gas instead; O 1s at 539.9 eV in H2O gas (as given by Ozaki et al., 2016); C 1s at 290.84 eV in CH4 gas (as given by Wang and Chong, 2025); N 1s at 405.52 eV in NH3 gas (as given by Jana and Herbert, 2023). ", "known_errors": "Our lab check was on OH, water and small molecules on oxides, half of them on TiO₂. r²SCAN missed 14 measured shifts between two lines of one element in one sample by 0.30 eV on average, or 11% of their mean size (HSE06 by 0.31 eV and PBEsol by 0.29 eV), and by 1.1 at most, and had the right sign in 14 of the 14 of 0.2 eV or more. It missed 4 distances between lines of unlike elements by 0.34 eV on average, or 0.16% (HSE06 by 0.26 eV and PBEsol by 0.53 eV), and by 0.5 at most. That met our own marks. It had no case like this one, with such a species on this sort of substrate, so these values' errors may be larger. The scale of Al is set in a metallic crystal, and carries over to other materials less well. On such scales r²SCAN's binding energies of gases were off from measurements by -0.1 to +0.1 eV for Sn, -1.2 to -0.3 eV for Ti, -1.1 to -0.3 eV for Cr, +0.3 to +0.4 eV for Fe and +0.2 to +0.9 eV for Co (at most 0.3%), and no other element was tested. A distance between such a line and another element's has that error too, and shifts between like compounds should be surer. On the molecules by which we chose the PAW files, r²SCAN's shifts differed on average from those of all-electron PySCF, whose whole core relaxes, by 0.15 eV for Al (6%; 6 molecules; 0.09 eV in the final-state part alone), 0.03 eV for O (2%; 8 molecules; 0.05 eV in the final-state part alone), 0.05 eV for C (1%; 10 molecules; 0.03 eV in the final-state part alone) and 0.04 eV for N (1%; 8 molecules; 0.02 eV in the final-state part alone). In tests on a few insulators and semiconductors, a line moved by 0.03 eV on average and 0.16 at most with the holes twice as far apart, at the same coverage (21 holes, in PBEsol); by 0.03 eV on average and 0.10 at most with a thicker slab (9 holes, in PBEsol); by 0.01 eV on average and 0.08 at most with a finer k-mesh (15 holes, in PBEsol); by 0.03 eV on average and 0.13 at most with a cutoff of 600 eV and exact projectors (9 holes, in r²SCAN). Between our thin slabs of one compound, the distance of the substrate's own lines from each other varies by up to about 0.4 eV (0.7 in SrTiO₃). No shift of a surface species from a free molecule was checked against measurements, and such a one also has the error of the face's vacuum level. The lines are for this coverage, and include the field of the species in the other cells. In three PBEsol tests outside metals, a quarter of the coverage moved a line by 0.14 to 0.37 eV, or 14 to 27% of the species' change to the vacuum level. A line also depends on its structure: bonds 0.02 Å shorter moved one molecule's Hf 4f by 0.22 eV.", "substrate": {"about": "Its own lines are of a hole on one atom near the clean slab's middle, which is only 4 Å under its outermost atoms, moved by their initial-state shifts to the mean of that element's atoms there.", "binding_energy_eV": {"Al 2p3/2": {"r²SCAN": 77.53, "HSE06": 77.4, "PBEsol": 77.48}, "N 1s": {"r²SCAN": 401.11, "HSE06": 401.12, "PBEsol": 401.35}}, "electronic_permittivity_in_the_slab's_middle_in_r²SCAN": 4.4, "change_of_the_vacuum_level_from_the_clean_face's_in_r²SCAN_eV": -0.22}, "lines": [{"line": "Al 2p3/2", "atom": "Al1", "which_is": "Al in C4H10AlO, bonded to O and C, and to 2 N of the surface", "atoms_like_it_with_itself": 1, "bond_lengths_ang": {"O": [1.88], "C": [1.94], "surface N": [1.89, 2.15]}, "height_over_the_clean_face's_outermost_heavy_atom_ang": 1.4, "binding_energy_eV": {"r²SCAN": 78.94, "HSE06": 78.88, "PBEsol": 78.83}, "shifts": [{"from": "the substrate's own line", "eV": {"r²SCAN": 1.41, "HSE06": 1.47, "PBEsol": 1.35}, "initial-state_part_in_r²SCAN_eV": 1.1, "final-state_part_in_r²SCAN_eV": 0.31}, {"from": "free AlMe2(OiPr)'s Al bonded to O and 2 C", "eV": {"r²SCAN": -0.5, "HSE06": -0.55, "PBEsol": -0.54}, "initial-state_part_in_r²SCAN_eV": 1.02, "final-state_part_in_r²SCAN_eV": -1.52}], "in_r²SCAN": {"bader_charge_without_and_with_the_hole_e": [2.36, 2.49], "species'_gain_of_bader_electrons_with_the_hole": 0.46, "correction_for_the_hole's_images_already_included_eV": 2.2}}, {"line": "O 1s", "atom": "O2", "which_is": "O in C4H10AlO, bonded to C and Al, and to Al of the surface", "atoms_like_it_with_itself": 1, "bond_lengths_ang": {"C": [1.47], "Al": [1.88], "surface Al": [1.89]}, "height_over_the_clean_face's_outermost_heavy_atom_ang": 1.6, "binding_energy_eV": {"r²SCAN": 537.22, "HSE06": 537.16, "PBEsol": 537.32}, "shifts": [{"from": "free AlMe2(OiPr)'s O bonded to C and Al", "eV": {"r²SCAN": 0.42, "HSE06": 0.41, "PBEsol": 0.4}, "initial-state_part_in_r²SCAN_eV": 1.8, "final-state_part_in_r²SCAN_eV": -1.38}], "in_r²SCAN": {"bader_charge_without_and_with_the_hole_e": [-1.45, -0.85], "species'_gain_of_bader_electrons_with_the_hole": 0.17, "correction_for_the_hole's_images_already_included_eV": 2.26}}, {"line": "C 1s", "atom": "C3", "which_is": "C in CH3, bonded to 3 H, and to Al of the surface", "atoms_like_it_with_itself": 1, "bond_lengths_ang": {"H": [1.09, 1.1, 1.1], "surface Al": [1.98]}, "height_over_the_clean_face's_outermost_heavy_atom_ang": 2.0, "binding_energy_eV": {"r²SCAN": 287.69, "HSE06": 287.69, "PBEsol": 287.83}, "shifts": [{"from": "free AlMe2(OiPr)'s C bonded to 3 H and Al", "eV": {"r²SCAN": -1.88, "HSE06": -1.92, "PBEsol": -1.84}, "initial-state_part_in_r²SCAN_eV": -0.55, "final-state_part_in_r²SCAN_eV": -1.33}], "in_r²SCAN": {"bader_charge_without_and_with_the_hole_e": [-0.68, -1.37], "species'_gain_of_bader_electrons_with_the_hole": 0.18, "correction_for_the_hole's_images_already_included_eV": 2.26}}, {"line": "C 1s", "atom": "C4", "which_is": "C in C4H10AlO, bonded to H, O and 2 C", "atoms_like_it_with_itself": 1, "bond_lengths_ang": {"H": [1.09], "O": [1.47], "C": [1.51, 1.52]}, "height_over_the_clean_face's_outermost_heavy_atom_ang": 2.9, "binding_energy_eV": {"r²SCAN": 291.68, "HSE06": 291.72, "PBEsol": 291.69}, "shifts": [{"from": "free AlMe2(OiPr)'s C bonded to H, O and 2 C", "eV": {"r²SCAN": -0.22, "HSE06": -0.22, "PBEsol": -0.25}, "initial-state_part_in_r²SCAN_eV": 0.88, "final-state_part_in_r²SCAN_eV": -1.1}], "in_r²SCAN": {"bader_charge_without_and_with_the_hole_e": [0.5, -0.59], "species'_gain_of_bader_electrons_with_the_hole": 0.15, "correction_for_the_hole's_images_already_included_eV": 2.38}}, {"line": "C 1s", "atom": "C5", "which_is": "C in C4H10AlO, bonded to 3 H and Al", "atoms_like_it_with_itself": 1, "bond_lengths_ang": {"H": [1.09, 1.09, 1.1], "Al": [1.94]}, "height_over_the_clean_face's_outermost_heavy_atom_ang": 3.2, "binding_energy_eV": {"r²SCAN": 288.7, "HSE06": 288.71, "PBEsol": 288.81}, "shifts": [{"from": "free AlMe2(OiPr)'s C bonded to 3 H and Al", "eV": {"r²SCAN": -0.88, "HSE06": -0.9, "PBEsol": -0.87}, "initial-state_part_in_r²SCAN_eV": 0.26, "final-state_part_in_r²SCAN_eV": -1.14}], "in_r²SCAN": {"bader_charge_without_and_with_the_hole_e": [-0.68, -1.36], "species'_gain_of_bader_electrons_with_the_hole": 0.16, "correction_for_the_hole's_images_already_included_eV": 2.41}}, {"line": "C 1s", "atom": "C6", "which_is": "C in C4H10AlO, bonded to 3 H and C", "atoms_like_it_with_itself": 2, "bond_lengths_ang": {"H": [1.09, 1.09, 1.09], "C": [1.51]}, "height_over_the_clean_face's_outermost_heavy_atom_ang": 3.2, "binding_energy_eV": {"r²SCAN": 289.77, "HSE06": 289.76, "PBEsol": 289.76}, "shifts": [{"from": "free AlMe2(OiPr)'s C bonded to 3 H and C", "eV": {"r²SCAN": -0.53, "HSE06": -0.54, "PBEsol": -0.56}, "initial-state_part_in_r²SCAN_eV": 0.52, "final-state_part_in_r²SCAN_eV": -1.05}], "in_r²SCAN": {"bader_charge_without_and_with_the_hole_e": [-0.01, -1.11], "species'_gain_of_bader_electrons_with_the_hole": 0.11, "range_of_the_like_atoms'_initial-state_shifts_from_this_one_eV": [0.0, 0.28], "correction_for_the_hole's_images_already_included_eV": 2.43}}, {"line": "Al 2p3/2", "atom": "Al7", "which_is": "surface Al bonded to 3 N, and to C of the species", "atoms_like_it_with_itself": 1, "bond_lengths_ang": {"N": [1.9, 1.92, 1.92], "species C": [1.98]}, "height_over_the_clean_face's_outermost_heavy_atom_ang": 0.1, "binding_energy_eV": {"r²SCAN": 77.47, "HSE06": 77.35, "PBEsol": 77.43}, "shifts": [{"from": "the substrate's own line", "eV": {"r²SCAN": -0.07, "HSE06": -0.05, "PBEsol": -0.05}, "initial-state_part_in_r²SCAN_eV": -0.22, "final-state_part_in_r²SCAN_eV": 0.15}], "in_r²SCAN": {"bader_charge_without_and_with_the_hole_e": [2.37, 2.57], "correction_for_the_hole's_images_already_included_eV": 2.07}}, {"line": "N 1s", "atom": "N8", "which_is": "surface N bonded to 3 Al, and to Al of the species", "atoms_like_it_with_itself": 1, "bond_lengths_ang": {"Al": [1.87, 1.9, 1.92], "species Al": [1.89]}, "height_over_the_clean_face's_outermost_heavy_atom_ang": 0.0, "binding_energy_eV": {"r²SCAN": 401.07, "HSE06": 401.08, "PBEsol": 401.32}, "shifts": [{"from": "the substrate's own line", "eV": {"r²SCAN": -0.04, "HSE06": -0.04, "PBEsol": -0.04}, "initial-state_part_in_r²SCAN_eV": -0.16, "final-state_part_in_r²SCAN_eV": 0.12}], "in_r²SCAN": {"bader_charge_without_and_with_the_hole_e": [-2.4, -1.77], "correction_for_the_hole's_images_already_included_eV": 2.06}}, {"line": "N 1s", "atom": "N9", "which_is": "surface N bonded to 3 Al, and to Al of the species", "atoms_like_it_with_itself": 1, "bond_lengths_ang": {"Al": [1.84, 1.9, 1.96], "species Al": [2.15]}, "height_over_the_clean_face's_outermost_heavy_atom_ang": 0.1, "binding_energy_eV": {"r²SCAN": 401.55, "HSE06": 401.58, "PBEsol": 401.76}, "shifts": [{"from": "the substrate's own line", "eV": {"r²SCAN": 0.44, "HSE06": 0.46, "PBEsol": 0.41}, "initial-state_part_in_r²SCAN_eV": 0.57, "final-state_part_in_r²SCAN_eV": -0.13}], "in_r²SCAN": {"bader_charge_without_and_with_the_hole_e": [-2.38, -1.77], "correction_for_the_hole's_images_already_included_eV": 2.05}}, {"line": "Al 2p3/2", "atom": "Al10", "which_is": "surface Al bonded to 3 N, and to O of the species", "atoms_like_it_with_itself": 1, "bond_lengths_ang": {"N": [1.8, 1.9, 1.9], "species O": [1.89]}, "height_over_the_clean_face's_outermost_heavy_atom_ang": 0.0, "binding_energy_eV": {"r²SCAN": 77.96, "HSE06": 77.86, "PBEsol": 77.9}, "shifts": [{"from": "the substrate's own line", "eV": {"r²SCAN": 0.43, "HSE06": 0.45, "PBEsol": 0.42}, "initial-state_part_in_r²SCAN_eV": 0.24, "final-state_part_in_r²SCAN_eV": 0.19}], "in_r²SCAN": {"bader_charge_without_and_with_the_hole_e": [2.41, 2.71], "correction_for_the_hole's_images_already_included_eV": 2.06}}], "agreement_of_the_functionals": {"shifts_whose_sign_they_agree_on": 9, "shifts_whose_sign_they_disagree_on": 0, "other_shifts_within_0.1_eV_of_zero_in_one_or_more": 2, "their_mean_span": "0.04 eV, or 7% of the shifts' mean size"}, "clean_face's_top_atoms'_binding_energies_in_r²SCAN_eV": ["N bonded to 3 Al, 0.0 Å deep: 400.17", "Al bonded to 3 N, 0.2 Å deep: 78.31", "Al bonded to 4 N, 0.8 Å deep: 77.14", "N bonded to 4 Al, 0.8 Å deep: 401.69"], "structure": {"about": "In Å, with z along the outward normal. The atoms with lines are numbered, and the rest of the species and the slab's nearest atoms follow.", "cell_ang": [[13.624, 0.0, 0.0], [-4.855, 12.462, 0.0], [0.0, 0.0, 24.0]], "atoms": ["Al1 0.00 0.00 0.00", "O2 -0.89 -1.65 0.16", "C3 3.18 0.99 0.58", "C4 -1.08 -2.27 1.48", "C5 0.11 0.81 1.77", "C6 -2.56 -2.40 1.76", "Al7 2.66 0.70 -1.30", "N8 1.17 -0.51 -1.39", "N9 -0.79 1.50 -1.31", "Al10 -1.10 -2.68 -1.41", "H 0.74 0.28 2.48", "H -0.90 0.86 2.20", "H 0.49 1.83 1.71", "H 4.27 1.09 0.62", "H 2.89 0.17 1.25", "H 2.80 1.91 1.03", "C -0.34 -3.59 1.51", "H -0.40 -4.03 2.51", "H 0.71 -3.45 1.27", "H -0.80 -4.31 0.82", "H -0.62 -1.58 2.20", "H -3.05 -1.42 1.74", "H -3.03 -3.03 1.01", "H -2.71 -2.83 2.75", "N -2.36 -3.96 -1.43", "Al 0.46 2.82 -1.63", "Al -0.23 0.11 -2.48", "Al 1.87 -2.09 -2.17", "N 4.11 -0.03 -2.29", "N -1.62 -1.14 -2.39", "N 0.47 -3.38 -2.22", "N 2.02 2.21 -2.29", "Al -2.33 2.36 -2.15", "N 4.91 2.82 -1.49", "Al -3.85 -3.28 -2.21", "Al -1.73 -5.49 -2.20", "Al -3.21 -0.57 -1.69", "N -0.24 -6.25 -1.44", "Al 5.51 1.26 -2.21", "Al 3.40 3.53 -2.21", "Al 4.65 -1.64 -1.63", "Al -2.09 -1.62 -4.15", "Al 0.04 -3.82 -4.07", "N -3.72 1.10 -2.26", "N 2.28 -1.72 -4.05", "N 0.22 0.56 -4.18", "Al 1.02 -5.03 -1.63", "N -4.49 -1.74 -1.45"]}, "run_times": ["the ground state of a slab in VASP, in PBEsol and then r²SCAN and then HSE06, with its answer to a field (196 atoms): 1,716 s on 16 vCPUs (Intel Xeon).", "a core hole of a slab in VASP, in PBEsol and then r²SCAN and then HSE06, 10 runs (196 atoms): 1,101 to 1,701 s each on 16 vCPUs (AMD EPYC, Intel Xeon)."]}